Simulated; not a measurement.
{"formula": "CuMnIn4S8", "space_group": "R3m", "property": "phonon spectrum", "method": {"name": "harmonic phonons by finite displacements in r²SCAN", "program": "The DFT code for the forces and phonopy 4.13 for the interpolation, with our own scripts for the force constants and sums", "known_error": "In our tests on crystals that r²SCAN makes magnetic metals, the highest optical frequency at Γ, without any longitudinal shift, was typically 4% from the measured one and at worst 19% (12 crystals), but it gave a stable ferromagnet (hcp Co) a large imaginary mode in two programs."}, "notes": ["The force constants are from frozen waves at 4 distinct wavevectors, on a superlattice that is at least 14 Å across.", "The electrons are smeared by 0.15 eV, which weakens any anomaly that comes from the Fermi surface.", "The sums over the modes are given whether or not the crystal survives to each temperature, and leave out anharmonicity, thermal expansion, the electrons' part and the spins' part.", "The k-points can move a metal's low modes far: in our tests a denser mesh raised one by half in one metal, and made a large imaginary one real in another.", "An instability that the Fermi surface causes between the calculated wavevectors could be missed, as could a weak one to a uniform strain.", "The Debye temperature is that of a Debye spectrum with the same mean frequency, and can lie far from the usual one, which rests on the sound waves.", "The dispersion's lines are in the reciprocal axes of the conventional cell, and run from Γ up to the wave that doubles the primitive cell. A point with * is interpolated, which is least sure for the lowest branches, and can make a real mode imaginary.", "Wavevectors q are in the reciprocal axes of the conventional cell.", "The remaining notes are on the crystal's structure and ground state.", "Without a U, r²SCAN can turn an insulating sulfide or selenide with moments into a metal, as r²SCAN did GaV₄S₈ in our tests, though most such metals had no gap in HSE06 either.", "r²SCAN can give a metal moments that are too large, or that the real one lacks, and can choose the wrong order."], "caution": "The crystal's structure or ground state is in some doubt; see the notes after the results.", "values": {"has_imaginary_modes": false, "highest_frequency_cm-1": 369, "optical_frequencies_at_gamma_cm-1": [53, 63, 63, 80, 80, 90, 95, 95, 100, 100, 104, 141, 141, 170, 177, 177, 186, 188, 188, 196, 224, 224, 226, 233, 233, 237, 237, 251, 251, 279, 279, 284, 292, 292, 305, 313, 313, 339, 369], "frequencies_at_zone_boundary_cm-1": {"q = (0, 0, 3/2)": [39, 39, 51, 68, 68, 76, 76, 84, 84, 90, 107, 118, 138, 138, 149, 149, 156, 175, 190, 190, 190, 194, 194, 207, 222, 222, 223, 223, 224, 260, 266, 266, 273, 273, 288, 288, 310, 310, 311, 321, 341, 364], "q = (1/2, 0, 1/2)": [45, 47, 51, 54, 62, 81, 86, 87, 94, 99, 101, 122, 123, 130, 138, 154, 158, 158, 179, 183, 193, 204, 218, 222, 222, 225, 227, 234, 244, 254, 258, 259, 267, 268, 284, 290, 295, 305, 311, 330, 333, 368], "q = (0, 1/2, 1)": [54, 61, 64, 67, 73, 86, 86, 91, 98, 98, 103, 111, 119, 130, 140, 142, 151, 163, 168, 182, 189, 213, 213, 221, 224, 229, 230, 246, 250, 252, 262, 262, 268, 271, 283, 284, 305, 308, 308, 323, 333, 367]}, "dispersion_cm-1": {"(ζ, 0, 0)": {"ζ = 0": [0, 0, 0, 53, 63, 63, 80, 80, 90, 95, 95, 100, 100, 104, 141, 141, 170, 177, 177, 186, 188, 188, 196, 224, 224, 226, 233, 233, 237, 237, 251, 251, 279, 279, 284, 292, 292, 305, 313, 313, 339, 369], "ζ = 3/4*": [34, 56, 57, 68, 69, 78, 82, 85, 87, 90, 103, 112, 123, 127, 149, 155, 160, 172, 178, 186, 192, 196, 204, 211, 220, 222, 227, 234, 240, 256, 258, 264, 270, 274, 287, 288, 300, 310, 310, 328, 332, 368], "ζ = 3/2": [54, 61, 64, 67, 73, 86, 86, 91, 98, 98, 103, 111, 119, 130, 140, 142, 151, 163, 168, 182, 189, 213, 213, 221, 224, 229, 230, 246, 250, 252, 262, 262, 268, 271, 283, 284, 305, 308, 308, 323, 333, 367]}, "(ζ, ζ, 0)": {"ζ = 0": [0, 0, 0, 53, 63, 63, 80, 80, 90, 95, 95, 100, 100, 104, 141, 141, 170, 177, 177, 186, 188, 188, 196, 224, 224, 226, 233, 233, 237, 237, 251, 251, 279, 279, 284, 292, 292, 305, 313, 313, 339, 369], "ζ = 1/3*": [53, 59, 64, 67, 68, 81, 85, 89, 93, 96, 108, 113, 122, 133, 136, 150, 153, 163, 175, 182, 198, 207, 210, 218, 220, 227, 230, 247, 252, 254, 259, 263, 264, 269, 281, 287, 302, 305, 310, 327, 333, 368], "ζ = 1/2": [54, 61, 64, 67, 73, 86, 86, 91, 98, 98, 103, 111, 119, 130, 140, 142, 151, 163, 168, 182, 189, 213, 213, 221, 224, 229, 230, 246, 250, 252, 262, 262, 268, 271, 283, 284, 305, 308, 308, 323, 333, 367]}, "(0, 0, ζ)": {"ζ = 0": [0, 0, 0, 53, 63, 63, 80, 80, 90, 95, 95, 100, 100, 104, 141, 141, 170, 177, 177, 186, 188, 188, 196, 224, 224, 226, 233, 233, 237, 237, 251, 251, 279, 279, 284, 292, 292, 305, 313, 313, 339, 369], "ζ = 3/4*": [23, 23, 52, 67, 67, 67, 79, 79, 85, 85, 94, 108, 120, 120, 153, 153, 166, 179, 179, 187, 190, 190, 195, 208, 222, 222, 230, 230, 232, 250, 255, 255, 278, 278, 290, 290, 293, 312, 312, 319, 335, 369], "ζ = 3/2": [39, 39, 51, 68, 68, 76, 76, 84, 84, 90, 107, 118, 138, 138, 149, 149, 156, 175, 190, 190, 190, 194, 194, 207, 222, 222, 223, 223, 224, 260, 266, 266, 273, 273, 288, 288, 310, 310, 311, 321, 341, 364]}}, "density_of_states": {"bin_width_cm-1": 20, "percent_of_modes": [0, 1, 5, 7, 11, 6, 4, 6, 5, 6, 5, 10, 7, 7, 6, 6, 5, 0, 2]}, "mean_frequency_cm-1": 190, "mean_frequency_by_element_cm-1": {"Cu": 107, "Mn": 165, "In": 119, "S": 238}, "debye_temperature_of_the_mean_frequency_K": 364, "widest_gap_cm-1": 23, "branch_groups": [{"branches": 41, "range_cm-1": [0, 341], "kinetic_energy_percent": {"S": 56, "In": 29}}, {"branches": 1, "range_cm-1": [364, 369], "kinetic_energy_percent": {"S": 95}}], "zero_point_energy_meV_per_atom": 35.3, "vibrational_free_energy_meV_per_atom": {"50 K": 35, "100 K": 31, "200 K": 13, "298 K": -15, "600 K": -143, "1000 K": -372}, "vibrational_entropy_J_per_K_mol_atoms": {"50 K": 3.5, "100 K": 10.6, "200 K": 23.0, "298 K": 31.8, "600 K": 48.5, "1000 K": 61.1}, "isochoric_heat_capacity_J_per_K_mol_atoms": {"50 K": 6.5, "100 K": 14.2, "200 K": 21.0, "298 K": 23.0, "600 K": 24.4, "1000 K": 24.8}, "isochoric_specific_heat_at_298_K_J_per_g_K": 0.386, "mean_on_site_force_constant_N_per_m": {"Cu": 49, "Mn": 101, "In": 128, "S": 117}, "rms_displacement_along_one_axis_at_298_K_Å": {"Cu": 0.122, "Mn": 0.101, "In": 0.104, "S": 0.099}, "rms_displacement_along_one_axis_at_0_K_Å": {"Cu": 0.053, "Mn": 0.048, "In": 0.041, "S": 0.052}, "rms_displacement_by_axis_at_298_K_Å": {"Cu": {"c": 0.119, "perpendicular to c": 0.124}, "Mn": {"c": 0.091, "perpendicular to c": 0.105}, "In": {"c": 0.106, "perpendicular to c": 0.104}, "S": {"c": 0.097, "perpendicular to c": 0.099}}}, "structure": {"cell": {"a": 7.524, "c": 18.283}, "sites": [["Cu", "3a", 0, 0, 0], ["Mn", "3a", 0, 0, 0.371], ["In", "3a", 0, 0, 0.755], ["In", "9b", 0.1599, 0.8401, 0.2124], ["S", "3a", 0, 0, 0.1291], ["S", "3a", 0, 0, 0.619], ["S", "9b", 0.1511, 0.8489, 0.4597], ["S", "9b", 0.1724, 0.8276, 0.9636]], "relaxed_in": "r²SCAN", "starting_structure": "a calculated one from the Alexandria database"}, "ground_state": {"method": "r²SCAN", "program": "dft", "energy_above_hull_meV_per_atom": 24, "magnetic_order": "ferromagnetic"}, "notes_on_the_results": {"notes": ["The zone's boundary is listed only where a wave doubles the cell. The softest mode there has 70% of its kinetic energy on In and 23% on S, and moves the atoms mostly perpendicular to c. In moves furthest.", "The forces are those of its calculated ferromagnetic order at 0 K.", "The remaining notes are on the crystal's structure and ground state.", "The Mn ions lie on a symmetry axis and, by a rough count from the net moment, may have their d level partly filled. Uniform strains that split it led to no clearly lower state, but no run started from a Jahn–Teller distortion that alternates from ion to ion. So r²SCAN could have missed a gap that needs such a distortion, or an order of the orbitals or charges.", "The ground state's Fermi level lies about 0.2 eV below a gap of about 0.4 eV, with 1 hole between them for every 14 atoms."]}, "run_times": {"this_property": ["r²SCAN single point (14 atoms, 128 k-points, spin-polarised): 54 s on 4 vCPUs (AMD EPYC).", "r²SCAN single point, 83 runs (spin-polarised): from 25 s (14 atoms, 128 k-points) to 98 s (28 atoms, 64 k-points) on 16 vCPUs (AMD EPYC), summing to 80 min.", "phonopy, phonon spectrum and thermal properties from given force constants (14 atoms): 1 s on 4 vCPUs (AMD EPYC).", "phonopy, phonon density of states from given force constants (14 atoms): 1 s on 4 vCPUs (AMD EPYC).", "phonopy, phonon dispersion from given force constants (14 atoms): 2 s on 4 vCPUs (AMD EPYC).", "Together these used 21 vCPU-hours."]}}